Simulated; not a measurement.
{"property": "formation energy and charge levels of a defect in a 2D semiconductor or insulator", "host": "monolayer PtSe₂ (1T)", "formula": "PtSe2", "defect": "an adatom of Na", "symbol": "Na_ad", "series": ["Adatoms on monolayer PtSe₂, with what is put in changing", "Monolayers with Na as an adatom, with the host changing"], "method": "Plane-wave PAW DFT in our DFT code, on a free-standing monolayer that repeats only in its plane, with no symmetry and no vibrations. r²SCAN+rVV10 made 75 rough relaxations in a cell of 36 sites at one k-point, from different sites, remade bonds, random moves and net spins, and from the lowest neutral shapes among 120 relaxations in the learned potential PET-MAD and in another. r²SCAN+rVV10 relaxed the lowest few at each charge in the main cell of 75 sites at Γ, and HSE06, which has no dispersion here, relaxed the lowest few of those, and each charge's shape at the next. r²SCAN+rVV10 also tried HSE06's lowest. rev-vdW-DF2 relaxed only r²SCAN+rVV10's lowest, or failing that HSE06's. Each of these three functionals has its own lattice, which is held. Forces were brought under 0.025 eV/Å. The charges from −2 to +2 were tried. The screened hybrid is a single point on HSE06's structure. It is r²SCAN with a share of exact exchange that follows the sheet's calculated screening, from 6% at short range to 100% at long range. Spin–orbit coupling is only in the values that name it, which are single points with any moment along the normal. Each listed charge's lowest state in the main cell was tested by our DFT code's search for lower electronic states. A charged cell is corrected to a lone defect by our own form of the dielectric-slab correction (after Komsa and others, Phys. Rev. X 4, 031044), with r²SCAN+rVV10's static polarisabilities and the far atoms' potentials.", "lab_check_and_known_error": "This kind missed its lab check for levels, sites and ionisation energies, and passed it for the type of doping. The levels were measured by tunnelling in Mo and W dichalcogenides on substrates, while these sheets are free, and are themselves uncertain by 0.1 to 0.35 eV. With spin–orbit shifts added, HSE06's one-electron levels missed 21 measured depths by 0.30 eV on average (14% of the gap, against a mark of 10%), mostly by being shallower, and ordered 87% of clearly different pairs rightly. Its charge transition levels missed 12 by 0.29 eV (15%), the screened hybrid's by 0.27 (14%), and both ordered only 55% rightly. HSE06 had the measured type of doping in 24 of 26 cases, and the site, shape or spin in 10 of 14, some of them measured on thicker crystals, and two hosts' ionisation energies missed by 3% on average. Before doubtful measurements were set aside those were 25 of 29, 10 of 15 and, for three hosts, 6%. No formation energy was checked against a measurement. In r²SCAN+rVV10, and mostly in Mo and W dichalcogenides, a cell about twice as large moved formation energies and levels by 0.02 eV on average (under 1% of the mean energy or gap), though a shallow carrier's can move by 0.2. In that functional VASP repeated 49 formation energies to 0.02 eV on average (0.7% of their mean size), and 99 levels to under 0.01 eV (0.3% of the gap). In 59 cases from across this kind, a search with three times the starts found an HSE06 state that was over 0.1 eV lower (4% of a typical gap) at 10 of 195 charges, by up to 0.85 eV, though at none in a Mo or W dichalcogenide.", "definitions": "A defect counts as named while its guests stay near their sites and no other atom leaves its own by most of a bond. Other defects of the same atoms, such as swaps, weren't searched in full. Charge transition levels are thermodynamic, between the lowest shapes and spins found at each charge, and include the weakly screened energy of charging a sheet in vacuum. Of the band gaps, only the screened hybrid's and G₀W₀'s have that energy too, so a level just beyond another method's edge (a negative depth) can be inside a free sheet's gap. The screened hybrid's depths can be a few tenths of an eV too large, as its gap is mostly wider than G₀W₀'s and lacks spin–orbit coupling. A substrate or a dielectric would narrow the gap, and make donors and acceptors shallower. A carrier spreads over the cell if its mean weight on the outer half of the atoms is over 60% of that on all. A charge that is only such a carrier isn't counted, and a method that doesn't hold a charge has no value for its levels. A defect that is positive at mid-gap acts as a donor, and one that is negative as an acceptor, while a neutral one may still be a deep trap. There two charges are given where a level lies within 0.1 eV, and a neutral defect's spread carrier counts as given up. The screening length is 2π times the in-plane polarisability. One-electron levels are Kohn–Sham eigenvalues above that method's valence band, aligned by the far atoms with no charge correction. They're among the ten bands on either side of the last filled one, less those that spread over the cell. Without spin or spin–orbit coupling each holds two electrons. HSE06's solid reservoirs have r²SCAN+rVV10's cells, which are scaled to its own minimum unless they hold layers, chains or molecules. In a limit that is rich in one of the host's elements, the monolayer sets the other's, and no further compound is considered. A method in which the monolayer is unstable against its elements has no such limits. Heights count from the bent sheet, and nearest atoms are in Å from the defect's middle, with z along the normal. Moments are Hirshfeld's. A small v is a vacancy.", "notes": ["HSE06 suits metals poorly, so its formation energies that rest on metallic Pt are less sure, though the levels don't rest on that. In HSE06, r²SCAN+rVV10 and rev-vdW-DF2 that metal has a cohesion of about 4.9, 6.1 and 5.9 eV an atom.", "At the charge +2, r²SCAN+rVV10 didn't hold a further hole at the defect.", "In r²SCAN+rVV10 the level to the charge -2 lies well inside the conduction band, and isn't listed.", "In the screened hybrid the charge -1 is stable over less than 0.15 eV, which is within the method's error."], "host_values": {"lattice_constants_Å": {"HSE06": [3.692], "r²SCAN+rVV10": [3.684], "rev-vdW-DF2": [3.719]}, "bonds_in_HSE06_Å": {"Pt–Se": [2.5]}, "band_gap_eV": {"HSE06": 1.98, "screened hybrid": 2.47, "r²SCAN+rVV10": 1.57, "rev-vdW-DF2": 1.3, "r²SCAN+rVV10 with spin–orbit coupling": 1.4, "G₀W₀ from r²SCAN, on HSE06's structure": 2.35}, "valence_band_from_the_vacuum_eV": {"HSE06": -6.13, "screened hybrid": -6.44, "r²SCAN+rVV10": -5.95, "rev-vdW-DF2": -5.86, "r²SCAN+rVV10 with spin–orbit coupling": -5.75}, "static_screening_length_in_r²SCAN+rVV10_Å": 45.9, "formation_energy_eV_per_formula_unit": {"HSE06": -1.55, "r²SCAN+rVV10": -1.06, "rev-vdW-DF2": -0.88}}, "formation_energy_when_neutral_eV": {"caution": "Some of these results are doubtful; see the notes after them.", "from bcc Na": {"HSE06": -0.43, "r²SCAN+rVV10": -0.66, "rev-vdW-DF2": -0.61}, "notes_on_the_results": {"caution": ["The defect overlaps its images, so this value depends on the cell's size. In r²SCAN+rVV10 it moves by +0.14 eV from Γ to the zone's boundary."]}}, "energy_released_as_the_free_neutral_atom_joins_the_sheet_eV": {"HSE06": 1.48, "r²SCAN+rVV10": 1.8, "rev-vdW-DF2": 1.63}, "charge_with_the_Fermi_level_at_mid_gap": {"HSE06": "+1", "screened hybrid": "+1", "r²SCAN+rVV10": "+1", "rev-vdW-DF2": "+1"}, "charges_stable_within_the_gap": {"HSE06": [1, 0], "screened hybrid": [1, 0, -1]}, "charge_transition_levels": [{"transition": "(+1/0)", "caution": "Some of these results are doubtful; see the notes after them.", "from_the_vacuum_eV": {"HSE06": -4.71, "screened hybrid": -4.79, "r²SCAN+rVV10": -4.83, "rev-vdW-DF2": -4.98, "r²SCAN+rVV10 with spin–orbit coupling": -4.82}, "above_the_valence_band_eV": {"HSE06": 1.42, "screened hybrid": 1.66, "r²SCAN+rVV10": 1.12, "rev-vdW-DF2": 0.88, "r²SCAN+rVV10 with spin–orbit coupling": 0.93}, "below_the_conduction_band_eV": {"HSE06": 0.56, "screened hybrid": 0.82, "r²SCAN+rVV10": 0.46, "rev-vdW-DF2": 0.42, "r²SCAN+rVV10 with spin–orbit coupling": 0.46}, "notes_on_the_results": {"caution": ["The defect overlaps its images, so this value depends on the cell's size. In r²SCAN+rVV10 it moves by +0.14 eV from Γ to the zone's boundary."]}}, {"transition": "(0/-1)", "caution": "Some of these results are doubtful; see the notes after them.", "from_the_vacuum_eV": {"HSE06": -3.98, "screened hybrid": -4.06, "r²SCAN+rVV10": -4.1, "rev-vdW-DF2": -4.27, "r²SCAN+rVV10 with spin–orbit coupling": -4.09}, "above_the_valence_band_eV": {"HSE06": 2.15, "screened hybrid": 2.38, "r²SCAN+rVV10": 1.85, "rev-vdW-DF2": 1.6, "r²SCAN+rVV10 with spin–orbit coupling": 1.67}, "below_the_conduction_band_eV": {"HSE06": -0.17, "screened hybrid": 0.09, "r²SCAN+rVV10": -0.28, "rev-vdW-DF2": -0.29, "r²SCAN+rVV10 with spin–orbit coupling": -0.27}, "notes_on_the_results": {"caution": ["The defect overlaps its images, so this value depends on the cell's size. In r²SCAN+rVV10 it moves by +0.20 eV from Γ to the zone's boundary."]}}], "agreement_of_the_methods": "HSE06, r²SCAN+rVV10 and rev-vdW-DF2 agree on the sign of the formation energy from the elements, and span 0.23 eV, or 35% of the largest. HSE06, screened hybrid, r²SCAN+rVV10 and rev-vdW-DF2 agree on its charge at mid-gap. From the vacuum, the 4 functionals' (+1/0) levels span 0.27 eV, or 14% of HSE06's gap. From the vacuum, the 4 functionals' (0/-1) levels span 0.29 eV, or 15% of HSE06's gap.", "states": [{"charge": 1, "method": "HSE06", "net_spin_μB": 0, "structure": "One Na lies 2.09 Å beyond the sheet's outer plane of atoms, in line with a site of Pt along the normal, with 3 Se at 2.99 Å and 1 Pt at 3.41 Å.", "Bader_charges_e": ["Na +0.90"], "one_electron_levels_in_the_gap_eV": {"HSE06": ["1.90: empty, 57% on Se, 38% on Pt"], "r²SCAN+rVV10 with spin–orbit coupling": ["1.31 (×2): empty"]}, "charge_correction_eV": 0.99, "nearest_atoms": ["Na 0.00 0.00 3.41", "Se 1.84 -1.06 1.32", "Se -0.01 2.14 1.32", "Se -1.85 -1.06 1.32", "Pt -0.01 0.00 0.00"], "next_states_found": [{"higher_by_eV": {"HSE06": 0.04}, "net_spin_μB": 0, "structure": "One Na lies 2.14 Å beyond the sheet's outer plane of atoms, in line with a site of Se on the sheet's far side along the normal, with 3 Se at 3.01 Å."}]}, {"charge": 0, "method": "HSE06", "net_spin_μB": 1, "structure": "One Na lies 2.06 Å beyond the sheet's outer plane of atoms, in line with a site of Se on the sheet's far side along the normal, with 3 Se at 2.93 Å.", "largest_moments_μB": ["Pt 0.12", "Pt 0.12", "Pt 0.12", "Se 0.07", "Se 0.07", "Se 0.06", "Na 0.05"], "Bader_charges_e": ["Na +0.85"], "one_electron_levels_in_the_gap_eV": {"HSE06": ["1.52: up, filled, 57% on Se, 37% on Pt, 7% on Na", "1.93: down, empty, 56% on Se, 39% on Pt, 5% on Na"], "r²SCAN+rVV10 with spin–orbit coupling": ["1.15: filled", "1.34: empty"]}, "nearest_atoms": ["Na 0.00 0.00 3.38", "Se 1.81 1.05 1.34", "Se -0.01 -2.10 1.34", "Se -1.83 1.05 1.35", "Pt 1.83 -1.06 0.02", "Pt -0.01 2.13 0.03", "Pt -1.86 -1.06 0.03"], "next_states_found": [{"higher_by_eV": {"HSE06": 0.05}, "net_spin_μB": 1, "structure": "One Na lies 2.00 Å beyond the sheet's outer plane of atoms, in line with a site of Pt along the normal, with 3 Se at 2.93 Å and 1 Pt at 3.32 Å."}]}, {"charge": -1, "method": "HSE06", "net_spin_μB": 0, "structure": "One Na lies 2.02 Å beyond the sheet's outer plane of atoms, in line with a site of Se on the sheet's far side along the normal, with 3 Se at 2.88 Å.", "Bader_charges_e": ["Na +0.80"], "one_electron_levels_in_the_gap_eV": {"HSE06": ["1.60: filled, 56% on Se, 38% on Pt, 7% on Na"], "r²SCAN+rVV10 with spin–orbit coupling": ["1.23 (×2): filled"]}, "charge_correction_eV": 0.51, "nearest_atoms": ["Na 0.00 0.00 3.37", "Se -1.81 1.04 1.39", "Se 0.00 -2.09 1.39", "Se 1.81 1.05 1.39", "Pt -1.84 -1.06 0.06", "Pt 0.00 2.13 0.07", "Pt 1.85 -1.06 0.06"], "next_states_found": [{"higher_by_eV": {"HSE06": 0.08}, "net_spin_μB": 0, "structure": "One Na lies 1.96 Å beyond the sheet's outer plane of atoms, in line with a site of Pt along the normal, with 3 Se at 2.90 Å and 1 Pt at 3.27 Å."}, {"higher_by_eV": {"HSE06": 0.09}, "net_spin_μB": 2, "structure": "One Na lies 1.96 Å beyond the sheet's outer plane of atoms, in line with a site of Pt along the normal, with 3 Se at 2.80, 2.85 and 2.91 Å and 1 Pt at 3.25 Å."}]}], "lowest_neutral_shapes_of_the_search": [{"method": "r²SCAN+rVV10, roughly, in the small cell", "above_the_lowest_eV": 0.0, "net_spin_μB": 1, "structure": "One Na lies 1.97 Å beyond the sheet's outer plane of atoms, in line with a site of Pt along the normal, with 3 Se at 2.89 Å and 1 Pt at 3.28 Å."}, {"method": "r²SCAN+rVV10, roughly, in the small cell", "above_the_lowest_eV": 0.01, "net_spin_μB": 1, "structure": "One Na lies 2.01 Å beyond the sheet's outer plane of atoms, in line with a site of Se on the sheet's far side along the normal, with 3 Se at 2.88 and 2.90 (×2) Å."}], "run_times": ["r²SCAN+rVV10 single point in our DFT code (36 atoms): 16 s on 4 vCPUs (AMD EPYC).", "r²SCAN+rVV10 rough relaxations of the search, up to eight in turn, in our DFT code, 15 runs (37 atoms): 45 to 10,821 s each on 4 vCPUs (AMD EPYC, Intel Xeon).", "relaxations with a learned potential, and not DFT (37 atoms): 7 s on one shared H100.", "relaxations with the learned potential PET-MAD, and not DFT (37 atoms): 41 s on 16 vCPUs (Intel Xeon).", "r²SCAN+rVV10 single point in our DFT code, 5 runs (75 to 76 atoms): 33 to 108 s each on 16 vCPUs (AMD EPYC, AMD EPYC 9755, Intel Xeon).", "r²SCAN+rVV10 relaxation in our DFT code, 10 runs (76 atoms): 51 to 1,455 s each on 16 vCPUs (AMD EPYC, AMD EPYC 9755, Intel Xeon, Intel Xeon 6975P-C).", "HSE06 single point in our DFT code (75 atoms): 15 s on one H200.", "HSE06 relaxation in our DFT code, 8 runs (76 atoms): 86 to 484 s each on 16 vCPUs (AMD EPYC, AMD EPYC 9755, Intel Xeon).", "HSE06 search for a lower electronic state in our DFT code (76 atoms): 1,963 s on 16 vCPUs (Intel Xeon).", "HSE06 search for a lower electronic state in our DFT code, 5 runs (76 atoms): 26 to 44 s each on one H100.", "r²SCAN+rVV10 search for a lower electronic state in our DFT code, 6 runs (76 atoms): 174 to 1,029 s each on 16 vCPUs (AMD EPYC, AMD EPYC 9R45, Intel Xeon).", "screened hybrid single point in our DFT code (75 atoms): 23 s on one H200.", "screened hybrid single point with a search for a lower electronic state in our DFT code, 3 runs (76 atoms): 48 to 83 s each on one H100.", "rev-vdW-DF2 single point in our DFT code (75 atoms): 21 s on 16 vCPUs (AMD EPYC).", "rev-vdW-DF2 relaxation with a search for a lower electronic state in our DFT code, 3 runs (76 atoms): 47 to 215 s each on 16 vCPUs (AMD EPYC, Intel Xeon).", "r²SCAN+rVV10 spin–orbit single point in our DFT code (75 atoms): 12 s on one H100.", "r²SCAN+rVV10 spin–orbit single point with a search for a lower electronic state in our DFT code, 3 runs (76 atoms): 19 to 37 s each on one H100."]}